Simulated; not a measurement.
{"formula": "CdSnAs2", "space_group": "I-42d", "property": "point defect", "of": {"defect": "Li on Cd's site"}, "method": {"name": "r²SCAN+rVV10 supercell at one k-point, searched from several starting structures in PBEsol, corrected for its size, and set against HSE06's band edges, with the energies of the states that are stable or nearly so from a larger supercell of 96 atoms", "program": "VASP 6.6.1, with our DFT code for the band edges and the permittivity, and pydefect 0.10.1 for the correction", "known_error": "Twenty-four acceptors' levels were 0.26 eV from measured ones on average, and mostly too deep; formation energies were 0.5 eV off for Schottky and Frenkel pairs, nearly all in halides, and a like calculation of neutral oxygen vacancies was 0.8 eV off; those tests had no larger supercell and no host whose gap r²SCAN closes."}, "notes": ["Charges from +1 to −1 were calculated, in a supercell of 48 atoms whose images lie 11.4 Å apart. There, at one mean-value k-point, away from Γ, VASP relaxed eight defect structures with PBEsol, and then, with r²SCAN+rVV10, the best at each charge that the defect held. A relaxation stops, often at its first step in the second functional, once it is predicted to gain under 4 meV more in the first or 8 meV in the second, and that gain is counted. One that runs out of steps may have up to 50 meV left. The size correction (after Kumagai and Oba) uses a static permittivity of 15.5 to 17.0 by axis, from our DFT code's perturbation theory with r²SCAN. That functional gives this crystal next to no gap, so the permittivity is a rough one, from a coarse k-mesh that avoids the points of high symmetry.", "The values leave out spin–orbit coupling."], "caution": "Some of these results are doubtful; see the notes after them.", "structure": {"cell": {"a": 6.116, "c": 11.964}, "sites": [["Cd", "4a", 0, 0, 0], ["Sn", "4b", 0, 0, 0.5], ["As", "8d", 0.2541, 0.25, 0.125]], "relaxed_in": "r²SCAN+rVV10", "starting_structure": "a calculated one from the Materials Project"}, "values": {"host_band_gap_eV": 0.27, "stable_charges": [0, -1], "transition_levels": [{"charges": "0/-1", "above_valence_band_eV": 0.02, "below_conduction_band_eV": 0.25, "kind": "shallow acceptor"}], "formation_energy_with_fermi_level_at_valence_band_top_eV": {"0": 0.63, "-1": 0.65}, "formation_energy_with_fermi_level_in_mid_gap_eV": 0.51, "growth_for_these_energies": {"favours_the_defect": "most", "chemical_potentials_from_elements_at_0_K_eV": {"Li": -1.18, "Cd": -0.51}, "in_equilibrium_with": ["solid SnAs₃ (structure by analogy)", "solid LiCdAs from the Materials Project", "solid LiSn₂As₂ from our own calculations"]}}, "ground_state": {"method": "r²SCAN+rVV10", "program": "our DFT code", "energy_above_hull_meV_per_atom": 0, "magnetic_order": "none"}, "notes_on_the_results": {"notes": ["Aligned by the mean electrostatic potential, HSE06's valence-band top lies 0.14 eV below r²SCAN+rVV10's, and its conduction-band bottom 0.11 eV above r²SCAN+rVV10's, whose gap is 0.02 eV with the supercell's settings. Since its bands meet or nearly do, r²SCAN+rVV10's edges needn't be the same states as HSE06's, so whatever rests on them is rough. Unless it is said below, a deep level stays put while those edges move, so its depth changes by that edge's shift.", "With r²SCAN+rVV10, VASP also relaxed the states that are stable or nearly so in a larger supercell, of 96 atoms whose images lie 14.3 Å apart, and corrected them likewise. That changed their energies by +0.01 eV at −1. The results include those changes, while the structures and any other state's energy are the first cell's. Counting from the valence-band top, the first cell alone gave (0/−1) shallow, about 0.02 eV from the valence-band top by a hydrogen-like model.", "The level (0/−1) is shallow: no deeper state of its hole was found by a search that began in PBEsol, and a hydrogen-like model with a calculated band mass of 0.38 free-electron masses binds it by roughly 0.02 eV.", "At a charge of −1, it has 4 As at 2.52 Å, where Cd had 4 As at 2.64 Å.", "With so narrow a gap in r²SCAN the bands are far from parabolic, so the band mass is rough, and so is a shallow level's depth. Only the nearest neighbours are listed, so longer bonds may be left out.", "The remaining notes are on the crystal's structure and ground state.", "The ground state's bands, in r²SCAN+rVV10, touch or overlap only slightly, and that functional can close a real gap."]}, "run_times": {"this_property": ["Our DFT code, r²SCAN single point, 2 runs (8 atoms): 5 s (75 k-points) and 12 s (432 k-points) on 4 vCPUs (AMD EPYC).", "Our DFT code, r²SCAN single point with band energies, 2 runs (8 atoms, 200 k-points): 11 s (bands at 112 k-points) and 23 s (bands at 301 k-points) on 16 vCPUs (Intel Xeon).", "Our DFT code, r²SCAN single point with band energies, 3 runs (8 atoms): from 7 s (75 k-points, bands at 4 k-points) to 15 s (200 k-points, bands at 15 k-points) on 4 vCPUs (AMD EPYC), summing to 31 s.", "Our DFT code, HSE06 single point (8 atoms, 75 k-points): 20 s on 16 vCPUs (AMD EPYC).", "Our DFT code, HSE06 single point with band energies, 3 runs (8 atoms, 75 k-points, bands at 3 k-points): 41 to 86 s each on 16 vCPUs, summing to 3.5 min.", "Our DFT code, r²SCAN DFPT permittivity and Born charges with their ground state (8 atoms, 32 k-points): 4.8 min on 4 vCPUs (AMD EPYC).", "Our DFT code, r²SCAN DFPT Γ-point phonons with their ground state (8 atoms, 32 k-points): 13 min on 4 vCPUs (AMD EPYC).", "pydefect, finite-size charge corrections, 8 runs: 2 to 3 s each on 4 vCPUs (AMD EPYC), summing to 17 s.", "Its runs, timed or not, include those on the perfect crystal, and any on an element, but not those behind its hull of competing phases."]}}